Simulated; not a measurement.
{"series": "Wurtzites with 8 La on cation sites, in a cell of 48 formula units, stress-free", "what_changes": "the host", "about": "These values are gathered from the members' own records, and the series may have further members that aren't given here. A pair of members is compared in the methods that have both. The methods disagree on it if two put it in opposite orders, each by more than any stated margin, and it's otherwise too close to tell if one is within that margin. Signs are counted likewise. A percentage is null where the mean size is within the margin. Agreement between methods doesn't show that they're right.", "quantities": [{"quantity": "the wurtzite phase's gap, in eV", "methods_and_checks": ["DFT, from structures that the learned potential PET-MAD proposed. Each semilocal functional has its own relaxations, and any other method is a single point on those of r²SCAN+rVV10. The gap counts a defect's level. The nearest checks against measurements follow. The HSE06 gap, against AlScN, AlBN, AlYN and ZnMgO films: 12% off on 13 values (mark 10%); the changes are 39% off; 7 of 8 go the right way. This missed our marks."], "members": [{"member": "AlN", "r²SCAN+rVV10": 2.82, "r²SCAN": 2.84, "PBEsol": 2.26, "LDA": 2.36, "HSE06": 3.62}, {"member": "GaN", "r²SCAN+rVV10": 1.66, "r²SCAN": 1.67, "PBEsol": 1.24, "LDA": 1.37, "HSE06": 2.53}, {"member": "Al0.75Sc0.25N", "r²SCAN+rVV10": 2.5, "r²SCAN": 2.54, "PBEsol": 2.08, "LDA": 2.11, "HSE06": 3.28}, {"member": "Al0.67Sc0.33N", "r²SCAN+rVV10": 2.49, "r²SCAN": 2.5, "PBEsol": 2.1, "LDA": 2.12, "HSE06": 3.24}, {"member": "Al0.83Sc0.17N", "r²SCAN+rVV10": 2.52, "r²SCAN": 2.55, "PBEsol": 2.1, "LDA": 2.15, "HSE06": 3.31}, {"member": "Ga0.75Sc0.25N", "r²SCAN+rVV10": 1.93, "r²SCAN": 1.95, "PBEsol": 1.53, "LDA": 1.62, "HSE06": 2.75}], "agreement": {"margin": 0.03, "all methods": {"on_each_member's_sign": {"agree": 6, "disagree": 0}, "on_each_pair's_order": {"agree": 12, "disagree": 0, "too_close_to_tell": 3}}, "r²SCAN against r²SCAN+rVV10": {"on_each_member's_sign": {"agree": 6, "disagree": 0}, "on_each_pair's_order": {"agree": 12, "disagree": 0, "too_close_to_tell": 3}, "mean_difference": 0.0217, "mean_absolute_difference_as_percent_of_the_mean_size": 0.9, "mean_absolute_difference_in_changes_between_members_as_percent_of_their_mean_size": 2.8}, "PBEsol against r²SCAN+rVV10": {"on_each_member's_sign": {"agree": 6, "disagree": 0}, "on_each_pair's_order": {"agree": 12, "disagree": 0, "too_close_to_tell": 3}, "mean_difference": -0.435, "mean_absolute_difference_as_percent_of_the_mean_size": 18.8, "mean_absolute_difference_in_changes_between_members_as_percent_of_their_mean_size": 12.0}, "LDA against r²SCAN+rVV10": {"on_each_member's_sign": {"agree": 6, "disagree": 0}, "on_each_pair's_order": {"agree": 12, "disagree": 0, "too_close_to_tell": 3}, "mean_difference": -0.365, "mean_absolute_difference_as_percent_of_the_mean_size": 15.7, "mean_absolute_difference_in_changes_between_members_as_percent_of_their_mean_size": 14.4}, "HSE06 against r²SCAN+rVV10": {"on_each_member's_sign": {"agree": 6, "disagree": 0}, "on_each_pair's_order": {"agree": 12, "disagree": 0, "too_close_to_tell": 3}, "mean_difference": 0.802, "mean_absolute_difference_as_percent_of_the_mean_size": 34.6, "mean_absolute_difference_in_changes_between_members_as_percent_of_their_mean_size": 9.6}}}, {"quantity": "the barrier to uniform reversal by the layered hexagonal structure, in meV per formula unit", "methods_and_checks": ["DFT, from structures that the learned potential PET-MAD proposed. Each semilocal functional has its own relaxations, and any other method is a single point on those of r²SCAN+rVV10. A barrier is its top over the starting state, so it leaves out the larger climb from any lower structure on the way. Barriers have no measured values. The nearest checks against measurements follow, for r²SCAN+rVV10. The steepest slope of a uniform reversal's energy against its polarisation, in stress-free cells, against alloy films' coercive fields: 4.0 times as large on 9 values (mark 50%). This missed our marks. In clamped AlScN it's 6 times. Films switch by nuclei and moving walls. That slope's relative changes, against those of coercive fields: the changes are 39% off; 12 of 14 go the right way. This met our marks."], "members": [{"member": "AlN", "r²SCAN+rVV10": 332.1, "r²SCAN": 337.3, "PBEsol": 277.6, "LDA": 284.0, "HSE06": 324.7}, {"member": "GaN", "r²SCAN+rVV10": 402.9, "r²SCAN": 400.2, "PBEsol": 373.2, "LDA": 391.9, "HSE06": 399.3}, {"member": "Al0.75Sc0.25N", "r²SCAN+rVV10": 182.5, "r²SCAN": 189.3, "PBEsol": 140.4, "LDA": 138.4, "HSE06": 178.1}, {"member": "Al0.67Sc0.33N", "r²SCAN+rVV10": 150.9, "r²SCAN": 157.2, "PBEsol": 115.5, "LDA": 112.9, "HSE06": 147.6}, {"member": "Al0.83Sc0.17N", "r²SCAN+rVV10": 216.7, "r²SCAN": 222.7, "PBEsol": 173.8, "LDA": 174.0, "HSE06": 211.2}, {"member": "Ga0.75Sc0.25N", "r²SCAN+rVV10": 216.5, "r²SCAN": 221.8, "PBEsol": 189.7, "LDA": 194.7, "HSE06": 219.3}], "agreement": {"margin": 2.0, "all methods": {"on_each_member's_sign": {"agree": 6, "disagree": 0}, "on_each_pair's_order": {"agree": 14, "disagree": 0, "too_close_to_tell": 1}}, "r²SCAN against r²SCAN+rVV10": {"on_each_member's_sign": {"agree": 6, "disagree": 0}, "on_each_pair's_order": {"agree": 14, "disagree": 0, "too_close_to_tell": 1}, "mean_difference": 4.48, "mean_absolute_difference_as_percent_of_the_mean_size": 2.2, "mean_absolute_difference_in_changes_between_members_as_percent_of_their_mean_size": 3.0}, "PBEsol against r²SCAN+rVV10": {"on_each_member's_sign": {"agree": 6, "disagree": 0}, "on_each_pair's_order": {"agree": 14, "disagree": 0, "too_close_to_tell": 1}, "mean_difference": -38.6, "mean_absolute_difference_as_percent_of_the_mean_size": 15.4, "mean_absolute_difference_in_changes_between_members_as_percent_of_their_mean_size": 10.8}, "LDA against r²SCAN+rVV10": {"on_each_member's_sign": {"agree": 6, "disagree": 0}, "on_each_pair's_order": {"agree": 14, "disagree": 0, "too_close_to_tell": 1}, "mean_difference": -34.3, "mean_absolute_difference_as_percent_of_the_mean_size": 13.7, "mean_absolute_difference_in_changes_between_members_as_percent_of_their_mean_size": 15.0}, "HSE06 against r²SCAN+rVV10": {"on_each_member's_sign": {"agree": 6, "disagree": 0}, "on_each_pair's_order": {"agree": 14, "disagree": 0, "too_close_to_tell": 1}, "mean_difference": -3.57, "mean_absolute_difference_as_percent_of_the_mean_size": 1.8, "mean_absolute_difference_in_changes_between_members_as_percent_of_their_mean_size": 3.4}}}, {"quantity": "the barrier on the lowest free path found, in meV per formula unit", "methods_and_checks": ["DFT, from structures that the learned potential PET-MAD proposed. Each semilocal functional has its own relaxations, and any other method is a single point on those of r²SCAN+rVV10. A barrier is its top over the starting state, so it leaves out the larger climb from any lower structure on the way. On a free path the rows of atoms needn't reverse in step, so its barrier depends on the cell's size. The main method is r²SCAN+rVV10. The other methods have only the saddle that is highest in the main one. Barriers have no measured values. The nearest checks against measurements follow, for r²SCAN+rVV10. The steepest slope of a uniform reversal's energy against its polarisation, in stress-free cells, against alloy films' coercive fields: 4.0 times as large on 9 values (mark 50%). This missed our marks. In clamped AlScN it's 6 times. Films switch by nuclei and moving walls. That slope's relative changes, against those of coercive fields: the changes are 39% off; 12 of 14 go the right way. This met our marks."], "members": [{"member": "AlN", "r²SCAN+rVV10": 44.1, "r²SCAN": 40.4, "PBEsol": 44.5, "LDA": 46.3, "HSE06": 40.1}, {"member": "GaN", "r²SCAN+rVV10": 65.9, "r²SCAN": 58.8, "PBEsol": 62.9, "LDA": 68.1, "HSE06": 56.5}, {"member": "Al0.75Sc0.25N", "note": "Its own record lists a doubt. In PET-MAD the free path passes through a structure 26 meV per formula unit below both polar states. The barrier that is given counts from the start, and the climb out of that structure is larger.", "r²SCAN+rVV10": 23.9, "r²SCAN": 18.3, "PBEsol": 25.7, "LDA": 28.2, "HSE06": 17.2}, {"member": "Al0.67Sc0.33N", "r²SCAN+rVV10": 35.6, "r²SCAN": 33.0, "PBEsol": 32.3, "LDA": 34.5, "HSE06": 31.1}, {"member": "Al0.83Sc0.17N", "note": "Its own record lists a doubt. In PET-MAD the free path passes through a structure 18 meV per formula unit below both polar states. The barrier that is given counts from the start, and the climb out of that structure is larger.", "r²SCAN+rVV10": 16.3, "r²SCAN": 14.5, "PBEsol": 17.5, "LDA": 17.9, "HSE06": 14.2}, {"member": "Ga0.75Sc0.25N", "r²SCAN+rVV10": 37.1, "r²SCAN": 32.1, "PBEsol": 32.4, "LDA": 35.4, "HSE06": 30.5}], "agreement": {"margin": 2.0, "all methods": {"on_each_member's_sign": {"agree": 6, "disagree": 0}, "on_each_pair's_order": {"agree": 14, "disagree": 0, "too_close_to_tell": 1}}, "r²SCAN against r²SCAN+rVV10": {"on_each_member's_sign": {"agree": 6, "disagree": 0}, "on_each_pair's_order": {"agree": 14, "disagree": 0, "too_close_to_tell": 1}, "mean_difference": -4.3, "mean_absolute_difference_as_percent_of_the_mean_size": 11.6, "mean_absolute_difference_in_changes_between_members_as_percent_of_their_mean_size": 11.9}, "PBEsol against r²SCAN+rVV10": {"on_each_member's_sign": {"agree": 6, "disagree": 0}, "on_each_pair's_order": {"agree": 14, "disagree": 0, "too_close_to_tell": 1}, "mean_difference": -1.27, "mean_absolute_difference_as_percent_of_the_mean_size": 6.5, "mean_absolute_difference_in_changes_between_members_as_percent_of_their_mean_size": 15.9}, "LDA against r²SCAN+rVV10": {"on_each_member's_sign": {"agree": 6, "disagree": 0}, "on_each_pair's_order": {"agree": 14, "disagree": 0, "too_close_to_tell": 1}, "mean_difference": 1.25, "mean_absolute_difference_as_percent_of_the_mean_size": 5.9, "mean_absolute_difference_in_changes_between_members_as_percent_of_their_mean_size": 13.1}, "HSE06 against r²SCAN+rVV10": {"on_each_member's_sign": {"agree": 6, "disagree": 0}, "on_each_pair's_order": {"agree": 14, "disagree": 0, "too_close_to_tell": 1}, "mean_difference": -5.55, "mean_absolute_difference_as_percent_of_the_mean_size": 14.9, "mean_absolute_difference_in_changes_between_members_as_percent_of_their_mean_size": 15.1}}}, {"quantity": "the polarisation that reverses by the layered hexagonal structure, in μC/cm²", "methods_and_checks": ["DFT, from structures that the learned potential PET-MAD proposed. Each semilocal functional has its own relaxations, and any other method is a single point on those of r²SCAN+rVV10. The nearest checks against measurements follow, for r²SCAN+rVV10. The polarisation, against the remanent one of AlScN, AlBN, AlYN, AlGdN, GaScN and ZnMgO films: 7% off on 15 values (mark 10%); the changes are 37% off; 6 of 6 go the right way. This met our marks."], "members": [{"member": "AlN", "r²SCAN+rVV10": 122.3, "r²SCAN": 121.9, "PBEsol": 121.1, "LDA": 123.1}, {"member": "GaN", "r²SCAN+rVV10": 120.2, "r²SCAN": 119.5, "PBEsol": 119.6, "LDA": 122.1}, {"member": "Al0.75Sc0.25N", "r²SCAN+rVV10": 104.2, "r²SCAN": 104.1, "PBEsol": 102.6, "LDA": 104.0}, {"member": "Al0.67Sc0.33N", "r²SCAN+rVV10": 95.9, "r²SCAN": 96.1, "PBEsol": 94.3, "LDA": 95.2}, {"member": "Al0.83Sc0.17N", "r²SCAN+rVV10": 108.7, "r²SCAN": 108.5, "PBEsol": 107.2, "LDA": 108.7}, {"member": "Ga0.75Sc0.25N", "r²SCAN+rVV10": 104.9, "r²SCAN": 104.7, "PBEsol": 104.4, "LDA": 106.1}], "agreement": {"margin": 0.3, "all methods": {"on_each_member's_sign": {"agree": 6, "disagree": 0}, "on_each_pair's_order": {"agree": 15, "disagree": 0}}, "r²SCAN against r²SCAN+rVV10": {"on_each_member's_sign": {"agree": 6, "disagree": 0}, "on_each_pair's_order": {"agree": 15, "disagree": 0}, "mean_difference": -0.233, "mean_absolute_difference_as_percent_of_the_mean_size": 0.3, "mean_absolute_difference_in_changes_between_members_as_percent_of_their_mean_size": 2.9}, "PBEsol against r²SCAN+rVV10": {"on_each_member's_sign": {"agree": 6, "disagree": 0}, "on_each_pair's_order": {"agree": 15, "disagree": 0}, "mean_difference": -1.17, "mean_absolute_difference_as_percent_of_the_mean_size": 1.1, "mean_absolute_difference_in_changes_between_members_as_percent_of_their_mean_size": 4.8}, "LDA against r²SCAN+rVV10": {"on_each_member's_sign": {"agree": 6, "disagree": 0}, "on_each_pair's_order": {"agree": 15, "disagree": 0}, "mean_difference": 0.5, "mean_absolute_difference_as_percent_of_the_mean_size": 0.7, "mean_absolute_difference_in_changes_between_members_as_percent_of_their_mean_size": 9.8}}}]}